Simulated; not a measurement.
{"formula": "C14H9CuN6S", "space_group": "Ama2", "property": "band gap", "method": {"name": "HSE06, without phonons or spin–orbit coupling, but for the values that name the coupling", "program": "dft", "known_error": "In our tests on 80 compounds of Cu or Ag, HSE06 missed the measured gap by 0.35 eV on average, and was usually too narrow."}, "notes": ["Coordinates of k are in the reciprocal axes of the conventional cell."], "structure": {"cell": {"a": 20.461, "b": 8.796, "c": 7.277}, "sites": [["Cu", "4b", 0.25, 0.0034, 0.0085], ["C", "4a", 0, 0, 0.149], ["C", "4b", 0.25, 0.1745, 0.6526], ["C", "8c", 0.0385, 0.4078, 0.3827], ["C", "8c", 0.083, 0.3053, 0.2838], ["C", "8c", 0.092, 0.3148, 0.0939], ["C", "8c", 0.1184, 0.1953, 0.3793], ["C", "8c", 0.1368, 0.2201, 0.0095], ["C", "8c", 0.1614, 0.1034, 0.2839], ["N", "4a", 0, 0, 0.7847], ["N", "4b", 0.25, 0.3045, 0.6156], ["N", "8c", 0.0397, 0.4021, 0.5671], ["N", "8c", 0.172, 0.1164, 0.1024], ["H", "4a", 0, 0, 0.2984], ["H", "8c", 0.0651, 0.3975, 0.014], ["H", "8c", 0.1128, 0.1828, 0.5263], ["H", "8c", 0.1461, 0.2277, 0.863], ["H", "8c", 0.1892, 0.0163, 0.3546], ["S", "4b", 0.25, -0.0078, 0.6972]], "relaxed_in": "r²SCAN+rVV10", "starting_structure": "a measured one from the Crystallography Open Database"}, "values": {"band_gap_eV": 1.4, "gap_type": "direct", "valence_top_at": "zone-boundary point k = (0, 1, 0)", "conduction_bottom_at": "zone-boundary point k = (0, 1, 0)", "least_direct_gap_eV": 1.4, "band_gap_with_spin_orbit_eV": 1.4}, "ground_state": {"method": "r²SCAN+rVV10", "program": "dft", "energy_above_hull_meV_per_atom": 235, "band_gap_eV": 0.58, "magnetic_order": "none"}, "notes_on_the_results": {"notes": ["Spin–orbit coupling doesn't change the gap in r²SCAN on this structure, and so is taken not to change HSE06's."]}, "run_times": {"this_property": ["HSE06 single point with band energies (62 atoms, 16 k-points, bands at 3 k-points): 45 s on 32 vCPUs (AMD EPYC).", "r²SCAN single point (62 atoms, 16 k-points): 28 s on 4 vCPUs (AMD EPYC).", "r²SCAN single point (62 atoms, 72 k-points): 32 s on 16 vCPUs (AMD EPYC).", "r²SCAN single point with band energies, 2 runs (62 atoms, 48 k-points): 23 s (bands at 5 k-points) and 42 s (bands at 57 k-points) on 16 vCPUs (AMD EPYC).", "r²SCAN+SOC single point with band energies (62 atoms, 24 k-points, with a search for the band edges over many further k-points): 3.1 min on 16 vCPUs (AMD EPYC).", "Together these used 1.7 vCPU-hours.", "Of these, the runs added for a study of the band edges with spin–orbit coupling (methods run: r²SCAN, r²SCAN+SOC) used 78 vCPU-minutes.", "A calculation may also rest on runs that weren't added for it."]}}